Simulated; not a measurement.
{"formula": "Pb7SnTe8", "space_group": "Fm-3m", "property": "pair of antisites", "of": {"defect": "Pb and Sn on each other's sites", "charge": 0}, "method": {"name": "r²SCAN+rVV10 supercell, relaxed in a fixed cell", "program": "dft", "known_error": "It wasn't checked against measurement; in seven tests a larger cell changed it by up to 0.34 eV, and may change it by more where the two atoms aren't neighbours or leave their sites."}, "notes": ["Two nearby atoms of unlike elements, from among Pb, Sn and Te, were exchanged in a supercell of 64 atoms that repeats every 12.9 Å, and all atoms were relaxed in the fixed cell.", "Only the neutral defect was calculated, though in a crystal with a gap a charged one may cost less.", "An element's sites are numbered in the order in which the structure lists them.", "The values leave out spin–orbit coupling.", "The remaining notes are on the crystal's structure and ground state.", "Without spin–orbit coupling, the gap in r²SCAN+rVV10 of a compound of Pb, Bi or Po can be far wider than the real one, as it is in PbTe and Bi₂Te₃.", "With spin–orbit coupling a gap in r²SCAN+rVV10 is usually too narrow, so it needn't be nearer the real one than the gap without."], "values": {"energy_to_exchange_two_nearby_atoms_eV": 0.0}, "structure": {"cell": {"a": 12.943}, "sites": [["Pb", "4a", 0, 0, 0], ["Pb", "24d", 0, 0.25, 0.25], ["Sn", "4b", 0.5, 0.5, 0.5], ["Te", "8c", 0.25, 0.25, 0.25], ["Te", "24e", 0.2527, 0, 0]], "relaxed_in": "r²SCAN+rVV10", "starting_structure": "an ordered model of a disordered alloy, made by putting other elements into a structure from the Materials Project or the Crystallography Open Database and relaxing it with the learned potential PET-OMat"}, "ground_state": {"method": "r²SCAN+rVV10", "program": "dft", "energy_above_hull_meV_per_atom": 2, "magnetic_order": "none"}, "notes_on_the_results": {"notes": ["The cheapest pair is Pb2–Sn (4.58 Å), whose exchange takes 0.00 eV.", "The mean distance to the atoms that were nearest to each site goes from 3.24 to 3.20 Å with Sn on Pb2's site (6 Te) and from 3.20 to 3.24 Å with Pb on Sn's site (6 Te).", "The crystal's gap in r²SCAN+rVV10 is 0.59 eV, and the swap leaves no level deep in it, and no free electrons or holes.", "A learned potential (PET-OMat) gave DFT its first guesses, and found no other low minimum by pushing the atoms around this pair, leaving aside any in which it goes back. Also relaxed: Pb1–Sn (6.47 Å), 0.01 eV higher. Further pairs were relaxed only with that potential, which puts Sn–Te2 (3.20 Å), Pb1–Te2 (3.27 Å), Pb2–Te2 (3.24 Å) and 3 more higher, though it can misrank them."]}, "run_times": {"this_property": ["The learned potential PET-OMat, relaxations of a supercell with an antisite pair (64 atoms, 8 defect positions): 32 s on 16 vCPUs (Intel Xeon).", "r²SCAN+rVV10 relaxation in a fixed cell, 2 runs (64 atoms, 4 k-points, 2 steps): 21 to 22 s each on 16 vCPUs (AMD EPYC).", "r²SCAN+rVV10 relaxation in a fixed cell (64 atoms, 4 k-points, 2 steps): 4 s on one H100 GPU.", "r²SCAN+rVV10 single point, 3 runs (64 atoms): from 29 s to 74 s (both of those: 3×3×3 k-mesh) on 16 vCPUs (AMD EPYC), summing to 2.2 min.", "r²SCAN+rVV10 single point, 5 runs: from 7 s (16 atoms, 16 k-points) to 2.5 min (64 atoms, 4 k-points, spin-polarised) on 4 vCPUs, summing to 7.5 min.", "Together these used 86 vCPU-minutes and 4 s of an H100.", "Its runs, timed or not, include those on the perfect crystal."]}}